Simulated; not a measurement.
{"formula": "SrAu2SiSe4", "space_group": "I222", "property": "infrared spectrum", "method": {"name": "r²SCAN+rVV10, from the harmonic vibrations at Γ and the Born charges, with the response to a field in r²SCAN", "program": "dft", "known_error": "In our tests of r²SCAN on 200 measured infrared and Raman lines of 41 crystals, half of the frequencies were within 1.6% and nine in ten within 7%, soft ones worst, but no intensity was compared with a measurement."}, "notes": ["By symmetry, the optical modes are 4A, seen in Raman spectra alone; and 6B1 + 5B2 + 6B3, seen in both Raman and infrared spectra.", "Only a few kinds of bond are examined in naming a mode's motion, so it may also stretch others.", "The lines are at their harmonic, transverse frequencies. Stability away from Γ wasn't calculated. Intensities are areas, averaged over directions and for a mole of the formula as it's written. A relative one has the largest as 100, and is null where symmetry forbids the line. Brackets give the direction of the field that is absorbed. Only the main shares of the kinetic energy are given.", "The values leave out spin–orbit coupling."], "caution": "The crystal's structure or ground state is in some doubt; see the notes after the results.", "values": {"infrared_active_lines": 17, "strongest_line_cm-1": 380, "its_intensity_km_per_mol": 483, "total_intensity_km_per_mol": 1344, "highest_polar_longitudinal_frequency_cm-1": 420, "lines": [{"frequency_cm-1": 23, "symmetry": "B1 (∥ c)", "relative_intensity": 7, "raman_active": true, "kinetic_energy": "Sr 59%, Se 24%, Au 17%"}, {"frequency_cm-1": 28, "symmetry": "B3 (∥ a)", "relative_intensity": 5, "raman_active": true, "kinetic_energy": "Sr 59%, Se 28%"}, {"frequency_cm-1": 49, "symmetry": "B3 (∥ a)", "relative_intensity": 0, "raman_active": true, "kinetic_energy": "Au 89%"}, {"frequency_cm-1": 61, "symmetry": "B2 (∥ b)", "relative_intensity": 0, "raman_active": true, "kinetic_energy": "Au 51%, Se 28%, Sr 19%"}, {"frequency_cm-1": 65, "symmetry": "B1 (∥ c)", "relative_intensity": 3, "raman_active": true, "kinetic_energy": "Au 70%, Se 24%"}, {"frequency_cm-1": 78, "symmetry": "B1 (∥ c)", "relative_intensity": 6, "raman_active": true, "kinetic_energy": "Se 51%, Au 30%"}, {"frequency_cm-1": 78, "symmetry": "A", "relative_intensity": null, "raman_active": true, "kinetic_energy": "Au 100%"}, {"frequency_cm-1": 108, "symmetry": "B3 (∥ a)", "relative_intensity": 10, "raman_active": true, "kinetic_energy": "Se 73%, Sr 23%"}, {"frequency_cm-1": 119, "symmetry": "B1 (∥ c)", "relative_intensity": 6, "raman_active": true, "kinetic_energy": "Se 78%, Sr 19%"}, {"frequency_cm-1": 124, "symmetry": "B2 (∥ b)", "relative_intensity": 11, "raman_active": true, "kinetic_energy": "Se 47%, Sr 44%"}, {"frequency_cm-1": 125, "symmetry": "A", "relative_intensity": null, "raman_active": true, "kinetic_energy": "Se 100%"}, {"frequency_cm-1": 139, "symmetry": "B3 (∥ a)", "relative_intensity": 0, "raman_active": true, "kinetic_energy": "Se 75%"}, {"frequency_cm-1": 159, "symmetry": "B2 (∥ b)", "relative_intensity": 27, "raman_active": true, "kinetic_energy": "Se 71%, Sr 27%"}, {"frequency_cm-1": 191, "symmetry": "B2 (∥ b)", "relative_intensity": 0, "raman_active": true, "kinetic_energy": "Se 100%", "motion": "stretches Au–Se"}, {"frequency_cm-1": 193, "symmetry": "A", "relative_intensity": null, "raman_active": true, "kinetic_energy": "Se 100%", "motion": "stretches Au–Se"}, {"frequency_cm-1": 211, "symmetry": "A", "relative_intensity": null, "raman_active": true, "kinetic_energy": "Se 100%"}, {"frequency_cm-1": 222, "symmetry": "B3 (∥ a)", "relative_intensity": 11, "raman_active": true, "kinetic_energy": "Se 64%, Au 36%", "motion": "stretches Au–Se"}, {"frequency_cm-1": 231, "symmetry": "B1 (∥ c)", "relative_intensity": 4, "raman_active": true, "kinetic_energy": "Se 67%, Au 33%", "motion": "stretches Au–Se"}, {"frequency_cm-1": 380, "symmetry": "B3 (∥ a)", "relative_intensity": 100, "raman_active": true, "kinetic_energy": "Si 82%, Se 17%", "motion": "stretches Si–Se"}, {"frequency_cm-1": 402, "symmetry": "B2 (∥ b)", "relative_intensity": 55, "raman_active": true, "kinetic_energy": "Si 84%, Se 16%", "motion": "stretches Si–Se"}, {"frequency_cm-1": 413, "symmetry": "B1 (∥ c)", "relative_intensity": 31, "raman_active": true, "kinetic_energy": "Si 83%, Se 17%", "motion": "stretches Si–Se"}]}, "structure": {"cell": {"a": 6.576, "b": 7.699, "c": 8.185}, "sites": [["Sr", "2a", 0, 0, 0], ["Au", "4h", 0.5, 0.3099, 0], ["Si", "2d", 0, 0.5, 0], ["Se", "8k", 0.1938, 0.3285, 0.1693]], "relaxed_in": "r²SCAN+rVV10", "starting_structure": "a calculated one, made by putting other elements into a structure from the Materials Project or the Crystallography Open Database and relaxing it with the learned potential PET-OMat"}, "ground_state": {"method": "r²SCAN+rVV10", "program": "dft", "energy_above_hull_meV_per_atom": 49, "magnetic_order": "none"}, "notes_on_the_results": {"notes": ["The Born charges, as means over directions and each element's atoms, are 2.74 for Sr, 0.47 for Au, 2.49 for Si and −1.54 for Se. A line's dipole needn't follow from the mean Born charges, since their principal values run from 2.20 to 3.29 for Sr, from −0.05 to 1.04 for Au, from 1.62 to 3.26 for Si and from −2.08 to −1.16 for Se.", "The remaining notes are on the crystal's structure and ground state.", "At its size, the gap in r²SCAN+rVV10 is typically 20 to 40% too narrow, by our tests, and can be under half the real one."]}, "run_times": {"this_property": ["r²SCAN+rVV10 finite-difference Γ-point phonons with their ground state (8 atoms, 108 k-points): 5.2 min on 4 vCPUs (Intel Xeon 6975P-C).", "r²SCAN+rVV10 finite-difference Γ-point phonons with their ground state (8 atoms, 500 k-points): 4.2 min on 16 vCPUs (AMD EPYC).", "r²SCAN DFPT permittivity and Born charges with their ground state (8 atoms, 108 k-points, further k-points of its own for the field's response): 81 s on 4 vCPUs (Intel Xeon 6975P-C).", "Together these used 94 vCPU-minutes."]}}